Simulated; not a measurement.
{"formula": "Sr2IrTaO6", "space_group": "C2/m", "property": "spin–orbit splittings at the band edges", "method": {"name": "r²SCAN with spin–orbit coupling", "program": "dft", "known_error": "In our tests on 11 semiconductors with no atom heavier than tellurium, r²SCAN's split-off energies were typically 5% under the measured ones (in Carrier and Wei, arXiv:cond-mat/0403409), while its gaps are usually too narrow, and its spin splittings have had only one test against measurement (Sakano et al., arXiv:1205.3005)."}, "notes": ["The bands, and so the gap, were made self-consistent with spin–orbit coupling, with no atom moved.", "The crystal has an inversion, which with time reversal keeps every level twofold, so no band's spins are split.", "Coordinates of k are in the reciprocal axes of the conventional cell.", "The remaining notes are on the crystal's structure and ground state.", "In our tests on compounds of Rh, Ir, Pd, Pt or Au with oxygen or a halogen, the gap in r²SCAN was typically 30 to 50% narrower than HSE06's, which may itself be too wide.", "With spin–orbit coupling a gap in r²SCAN is usually too narrow, so it needn't be nearer the real one than the gap without."], "structure": {"cell": {"a": 9.76, "b": 5.602, "c": 5.682, "beta": 125.62}, "sites": [["Sr", "4i", 0.2514, 0, 0.7546], ["Ir", "2a", 0, 0, 0], ["Ta", "2d", 0, 0.5, 0.5], ["O", "4i", 0.2545, 0, 0.3111], ["O", "8j", 0.0298, 0.2529, 0.7742]], "relaxed_in": "r²SCAN", "starting_structure": "a calculated one, made by putting other elements into a structure from the Materials Project or the Crystallography Open Database and relaxing it with the learned potential PET-OMat"}, "values": {"r²SCAN_gap_without_the_coupling_eV": 1.87, "r²SCAN_gap_with_the_coupling_eV": 1.75, "valence_top_at": "zone-boundary point k = (0.5, 0.5, −0.5)", "conduction_bottom_at": "Γ", "valence_spin_splitting_meV": 0, "valence_spin_splitting_coefficient_α_eV_Å": 0, "conduction_spin_splitting_meV": 0, "conduction_spin_splitting_coefficient_α_eV_Å": 0}, "ground_state": {"method": "r²SCAN", "program": "dft", "energy_above_hull_meV_per_atom": 11, "magnetic_order": "none"}, "notes_on_the_results": {"notes": ["Without the coupling, neither edge is a threefold level that lies clear of the other bands, so no split-off energy is given."]}, "run_times": {"this_property": ["r²SCAN+SOC single point with band energies (10 atoms, 4×4×4 k-mesh, with a search for the band edges over many further k-points): 8 s on 16 vCPUs (AMD EPYC)."]}}